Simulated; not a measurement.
{"series": "On the fivefold site of the (01-12) face of a trifluoride of corner-sharing octahedra, NbCl₅ hands one Cl to a metal atom, and leaves with one of the surface's halogen atoms", "what_changes": "the compound", "about": "These values are gathered from the members' own records, and the series may have further members that aren't given here. A pair of members is compared in the methods that have both. The methods disagree on it if two put it in opposite orders, each by more than any stated margin, and it's otherwise too close to tell if one is within that margin. Signs are counted likewise. A percentage is null where the mean size is within the margin. Agreement between methods doesn't show that they're right.", "quantities": [{"quantity": "the largest rise on the whole way from the reactants to the products, any desorption included, in eV", "methods_and_checks": ["A model of a step in thermal atomic layer etching. Materials and reagents are varied systematically, so this pair needn't be a known or workable etch. A star marks what is bound to the surface. Each gas is the one written molecule, though some would condense or form dimers, as those of Al and Ga do strongly. Plane-wave PAW DFT on slabs in the DFT code, with no zero-point terms. A learned potential proposed the structures, r²SCAN+rVV10 converged them, and any other method is a single point on those. This sort missed our check against the temperatures at which chlorosilanes begin to exchange Cl for F on fluoride powders, which tests only an order. Over 14 cases, the path's highest point over the free reagent in r²SCAN+rVV10 put 16 of 22 like pairs (73%) in the measured order, where the mark was 75% and chance gives 50%. No other reagent or sort of surface was tested. Si(CH₃)₄, which doesn't react, lay above SiCl₄ on 5 of the 5 fluorides that have both values, where the mark was 5 of 6. No single step's measured barrier was found. RPBE has no dispersion term, so can put a state that dispersion binds, as it does a large adsorbed molecule, far too high. The methods' agreement is therefore also counted without it. A search with twice the effort and another seed led DFT to a highest saddle or a product over 0.1 eV lower in 8 of 28 repeated cases (by up to 1.19 eV), and to another sort of outcome in 3. On bare oxides alone, it found a lower one in 4 of 7. "], "members": [{"member": "AlF₃", "note": "F* + NbCl₅ → Cl* + NbFCl₄. Nb goes to a terminal F that isn't bonded to that Al atom. Once the gas had left, the ligand moved to another atom. The path was followed only to where the leaving halogen is still bonded to the surface, so a saddle may follow, and the rise may be larger. In r²SCAN+rVV10 it is the leaving molecule's desorption (with any later settling of the surface), after the exchange, from the most strongly bound state that a separate search found, into which no path was calculated. Along the path alone it's 1.86 eV. No saddle was found on its path. Its own record lists a doubt.", "r²SCAN+rVV10": 2.23, "HSE06-D3(BJ)": 2.07, "rev-vdW-DF2": 1.83, "RPBE": 0.57, "ωB97M-V": 2.17}, {"member": "GaF₃", "note": "F* + NbCl₅ → Cl* + NbFCl₄. Nb goes to a terminal F that isn't bonded to that Ga atom. DFT also followed a path whose top lies 1.05 eV lower. Once the gas had left, the ligand moved to another atom. In r²SCAN+rVV10 it is the leaving molecule's desorption (with any later settling of the surface), after the exchange, from the most strongly bound state that a separate search found, into which no path was calculated. Along the path alone it's 1.35 eV. No saddle was found on its path. Its own record lists a doubt.", "r²SCAN+rVV10": 1.95, "HSE06-D3(BJ)": 1.76, "rev-vdW-DF2": 1.49, "RPBE": 0.24, "ωB97M-V": 1.89}], "agreement": {"margin": 0.03, "all methods but RPBE": {"on_each_member's_sign": {"agree": 2, "disagree": 0}, "on_each_pair's_order": {"agree": 1, "disagree": 0}}, "all methods": {"on_each_member's_sign": {"agree": 2, "disagree": 0}, "on_each_pair's_order": {"agree": 1, "disagree": 0}}, "HSE06-D3(BJ) against r²SCAN+rVV10": {"on_each_member's_sign": {"agree": 2, "disagree": 0}, "on_each_pair's_order": {"agree": 1, "disagree": 0}, "mean_difference": -0.175, "mean_absolute_difference_as_percent_of_the_mean_size": 8.4, "mean_absolute_difference_in_changes_between_members_as_percent_of_their_mean_size": 10.7}, "rev-vdW-DF2 against r²SCAN+rVV10": {"on_each_member's_sign": {"agree": 2, "disagree": 0}, "on_each_pair's_order": {"agree": 1, "disagree": 0}, "mean_difference": -0.43, "mean_absolute_difference_as_percent_of_the_mean_size": 20.6, "mean_absolute_difference_in_changes_between_members_as_percent_of_their_mean_size": 21.4}, "ωB97M-V against r²SCAN+rVV10": {"on_each_member's_sign": {"agree": 2, "disagree": 0}, "on_each_pair's_order": {"agree": 1, "disagree": 0}, "mean_difference": -0.06, "mean_absolute_difference_as_percent_of_the_mean_size": 2.9, "mean_absolute_difference_in_changes_between_members_as_percent_of_their_mean_size": 0.0}, "RPBE against r²SCAN+rVV10": {"on_each_member's_sign": {"agree": 2, "disagree": 0}, "on_each_pair's_order": {"agree": 1, "disagree": 0}, "mean_difference": -1.69, "mean_absolute_difference_as_percent_of_the_mean_size": 80.6, "mean_absolute_difference_in_changes_between_members_as_percent_of_their_mean_size": 17.9}}}, {"quantity": "the adsorption energy, in eV", "methods_and_checks": ["A model of a step in thermal atomic layer etching. Materials and reagents are varied systematically, so this pair needn't be a known or workable etch. A star marks what is bound to the surface. Each gas is the one written molecule, though some would condense or form dimers, as those of Al and Ga do strongly. Plane-wave PAW DFT on slabs in the DFT code, with no zero-point terms. A learned potential proposed the structures, r²SCAN+rVV10 converged them, and any other method is a single point on those. This sort missed our check against the temperatures at which chlorosilanes begin to exchange Cl for F on fluoride powders, which tests only an order. Over 14 cases, the path's highest point over the free reagent in r²SCAN+rVV10 put 16 of 22 like pairs (73%) in the measured order, where the mark was 75% and chance gives 50%. No other reagent or sort of surface was tested. Si(CH₃)₄, which doesn't react, lay above SiCl₄ on 5 of the 5 fluorides that have both values, where the mark was 5 of 6. No single step's measured barrier was found. RPBE has no dispersion term, so can put a state that dispersion binds, as it does a large adsorbed molecule, far too high. The methods' agreement is therefore also counted without it. A search with twice the effort and another seed led DFT to a highest saddle or a product over 0.1 eV lower in 8 of 28 repeated cases (by up to 1.19 eV), and to another sort of outcome in 3. On bare oxides alone, it found a lower one in 4 of 7. "], "members": [{"member": "AlF₃", "note": "F* + NbCl₅ → Cl* + NbFCl₄. The gas is bound as an adduct, by its Nb to the surface's F. Once the gas had left, the ligand moved to another atom. Its own record lists a doubt.", "r²SCAN+rVV10": -1.75, "HSE06-D3(BJ)": -1.68, "rev-vdW-DF2": -1.42, "RPBE": -0.23, "ωB97M-V": -1.75}, {"member": "GaF₃", "note": "F* + NbCl₅ → Cl* + NbFCl₄. The gas is bound as an adduct, by its Nb to the surface's F. Once the gas had left, the ligand moved to another atom. Its own record lists a doubt.", "r²SCAN+rVV10": -1.81, "HSE06-D3(BJ)": -1.68, "rev-vdW-DF2": -1.43, "RPBE": -0.2, "ωB97M-V": -1.8}], "agreement": {"margin": 0.03, "all methods but RPBE": {"on_each_member's_sign": {"agree": 2, "disagree": 0}, "on_each_pair's_order": {"agree": 0, "disagree": 0, "too_close_to_tell": 1}}, "all methods": {"on_each_member's_sign": {"agree": 2, "disagree": 0}, "on_each_pair's_order": {"agree": 0, "disagree": 0, "too_close_to_tell": 1}}, "HSE06-D3(BJ) against r²SCAN+rVV10": {"on_each_member's_sign": {"agree": 2, "disagree": 0}, "on_each_pair's_order": {"agree": 0, "disagree": 0, "too_close_to_tell": 1}, "mean_difference": 0.1, "mean_absolute_difference_as_percent_of_the_mean_size": 5.6, "mean_absolute_difference_in_changes_between_members_as_percent_of_their_mean_size": 100.0}, "rev-vdW-DF2 against r²SCAN+rVV10": {"on_each_member's_sign": {"agree": 2, "disagree": 0}, "on_each_pair's_order": {"agree": 0, "disagree": 0, "too_close_to_tell": 1}, "mean_difference": 0.355, "mean_absolute_difference_as_percent_of_the_mean_size": 19.9, "mean_absolute_difference_in_changes_between_members_as_percent_of_their_mean_size": 83.3}, "ωB97M-V against r²SCAN+rVV10": {"on_each_member's_sign": {"agree": 2, "disagree": 0}, "on_each_pair's_order": {"agree": 1, "disagree": 0}, "mean_difference": 0.005, "mean_absolute_difference_as_percent_of_the_mean_size": 0.3, "mean_absolute_difference_in_changes_between_members_as_percent_of_their_mean_size": 16.7}, "RPBE against r²SCAN+rVV10": {"on_each_member's_sign": {"agree": 2, "disagree": 0}, "on_each_pair's_order": {"agree": 0, "disagree": 0, "too_close_to_tell": 1}, "mean_difference": 1.56, "mean_absolute_difference_as_percent_of_the_mean_size": 87.9, "mean_absolute_difference_in_changes_between_members_as_percent_of_their_mean_size": 150.0}}}, {"quantity": "the reaction energy, in eV", "methods_and_checks": ["A model of a step in thermal atomic layer etching. Materials and reagents are varied systematically, so this pair needn't be a known or workable etch. A star marks what is bound to the surface. Each gas is the one written molecule, though some would condense or form dimers, as those of Al and Ga do strongly. Plane-wave PAW DFT on slabs in the DFT code, with no zero-point terms. A learned potential proposed the structures, r²SCAN+rVV10 converged them, and any other method is a single point on those. This sort missed our check against the temperatures at which chlorosilanes begin to exchange Cl for F on fluoride powders, which tests only an order. Over 14 cases, the path's highest point over the free reagent in r²SCAN+rVV10 put 16 of 22 like pairs (73%) in the measured order, where the mark was 75% and chance gives 50%. No other reagent or sort of surface was tested. Si(CH₃)₄, which doesn't react, lay above SiCl₄ on 5 of the 5 fluorides that have both values, where the mark was 5 of 6. No single step's measured barrier was found. RPBE has no dispersion term, so can put a state that dispersion binds, as it does a large adsorbed molecule, far too high. The methods' agreement is therefore also counted without it. A search with twice the effort and another seed led DFT to a highest saddle or a product over 0.1 eV lower in 8 of 28 repeated cases (by up to 1.19 eV), and to another sort of outcome in 3. On bare oxides alone, it found a lower one in 4 of 7. "], "members": [{"member": "AlF₃", "note": "F* + NbCl₅ → Cl* + NbFCl₄. Once the gas had left, the ligand moved to another atom. A first search with the ligand held on the reacting atom put it 0.6 eV higher in r²SCAN+rVV10. Its own record lists a doubt.", "r²SCAN+rVV10": 0.11, "HSE06-D3(BJ)": 0.11, "rev-vdW-DF2": 0.13, "RPBE": 0.16, "ωB97M-V": 0.03}, {"member": "GaF₃", "note": "F* + NbCl₅ → Cl* + NbFCl₄. Once the gas had left, the ligand moved to another atom. A first search with the ligand held on the reacting atom put it 0.2 eV higher in r²SCAN+rVV10. Its own record lists a doubt.", "r²SCAN+rVV10": -0.46, "HSE06-D3(BJ)": -0.45, "rev-vdW-DF2": -0.46, "RPBE": -0.38, "ωB97M-V": -0.54}], "agreement": {"margin": 0.03, "all methods but RPBE": {"on_each_member's_sign": {"agree": 1, "disagree": 0, "too_close_to_tell": 1}, "on_each_pair's_order": {"agree": 1, "disagree": 0}}, "all methods": {"on_each_member's_sign": {"agree": 1, "disagree": 0, "too_close_to_tell": 1}, "on_each_pair's_order": {"agree": 1, "disagree": 0}}, "HSE06-D3(BJ) against r²SCAN+rVV10": {"on_each_member's_sign": {"agree": 2, "disagree": 0}, "on_each_pair's_order": {"agree": 1, "disagree": 0}, "mean_difference": 0.005, "mean_absolute_difference_as_percent_of_the_mean_size": 1.8, "mean_absolute_difference_in_changes_between_members_as_percent_of_their_mean_size": 1.8}, "rev-vdW-DF2 against r²SCAN+rVV10": {"on_each_member's_sign": {"agree": 2, "disagree": 0}, "on_each_pair's_order": {"agree": 1, "disagree": 0}, "mean_difference": 0.01, "mean_absolute_difference_as_percent_of_the_mean_size": 3.5, "mean_absolute_difference_in_changes_between_members_as_percent_of_their_mean_size": 3.5}, "ωB97M-V against r²SCAN+rVV10": {"on_each_member's_sign": {"agree": 1, "disagree": 0, "too_close_to_tell": 1}, "on_each_pair's_order": {"agree": 1, "disagree": 0}, "mean_difference": -0.08, "mean_absolute_difference_as_percent_of_the_mean_size": 28.1, "mean_absolute_difference_in_changes_between_members_as_percent_of_their_mean_size": 0.0}, "RPBE against r²SCAN+rVV10": {"on_each_member's_sign": {"agree": 2, "disagree": 0}, "on_each_pair's_order": {"agree": 1, "disagree": 0}, "mean_difference": 0.065, "mean_absolute_difference_as_percent_of_the_mean_size": 22.8, "mean_absolute_difference_in_changes_between_members_as_percent_of_their_mean_size": 5.3}}}]}